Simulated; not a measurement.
{"formula": "MnAl2O4", "space_group": "Fd-3m", "property": "relaxed structure and ground state", "method": {"name": "BEEF-vdW", "program": "VASP 6.6.1", "in_general": "The crystal is relaxed with density functional theory in VASP, a plane-wave PAW code, using BEEF-vdW, a nonlocal van der Waals functional that was trained on molecules, solids and surfaces, with spin. DFT starts from a learned potential's guess (PET-MAD or PET-OMat) where that lies near the starting structure, and from the starting structure too where the guess goes far. A few collinear magnetic orders are tried wherever a moment survives, and the relaxation keeps the starting symmetry unless such an order lowers it. All this is at 0 K, for perfectly ordered crystals, without zero-point energy, spin–orbit coupling or a Hubbard U. VASP gives the energies, forces and stresses, and our own optimiser moves the atoms and the cell, with the stress corrected for the finite cutoff."}, "structure": {"origin_choice": 2, "cell": {"a": 8.293}, "sites": [["Mn", "8a", 0.125, 0.125, 0.125], ["Al", "16d", 0.5, 0.5, 0.5], ["O", "32e", 0.2664, 0.2664, 0.2664]], "relaxed_in": "BEEF-vdW", "starting_structure": "a calculated one from the Materials Project", "before_relaxation": {"space_group": "Fd-3m", "origin_choice": 2, "cell": {"a": 8.187}, "sites": [["Mn", "8a", 0.125, 0.125, 0.125], ["Al", "16d", 0.5, 0.5, 0.5], ["O", "32e", 0.2664, 0.2664, 0.2664]]}}, "values": {"volume_Å3_per_atom": 10.18, "density_g_per_cm3": 4.03, "formation_energy_eV_per_atom": -2.628, "band_gap_eV": 2.59, "least_direct_gap_eV": 2.59, "magnetic_order": "antiferromagnetic", "net_spin_moment_μB_per_formula_unit": 0.0, "largest_atomic_spin_moment_μB": 3.94}, "notes_on_the_results": {"notes": ["Relaxed MnAl₂O₄: space group Fd-3m, 14 atoms in the primitive cell, 10.18 Å³ per atom, 4.03 g/cm³", "Neighbours: Mn has 4 O at 2.03 Å [MnO₄ tetrahedron]. Al has 6 O at 1.95 Å [AlO₆ octahedron, angles 82 to 98°]. O has 3 Al at 1.95 Å and 1 Mn at 2.03 Å. The shortest Al–Al distance is 2.93 Å, Mn–Al 3.44 Å and Mn–Mn 3.59 Å.", "Formation energy: −2.628 eV per atom, from α-Mn (space group I-43m, taken as ferrimagnetic, unlike the real metal), fcc Al (space group Fm-3m) and O₂ molecules.", "Magnetism: antiferromagnetic, with no net moment. Spins are opposed in all of the Mn–Mn pairs at 3.59 Å. The spins form alternating (100) layers, 2.1 Å apart. The moments within atomic spheres, whose radii are about 0.4 of each atom's shortest bond and so grow with it, are Mn ±3.94, O ±0.05 μB.", "This is the lowest state found from five collinear starts. On the structure relaxed from parallel spins, rougher runs with fewer k-points give the states these energies in meV per Mn, by the share of Mn–Mn pairs that are opposed: this order (all at 3.59 Å), −43; 3/4 at 3.59 Å, −35; half at 3.59 Å, −25; 1/4 at 3.59 Å, −14.0; parallel, 0. With the full k-points, and relaxed only where that promised a gain, this state lies 43 meV per Mn below parallel spins. This order promised next to none, so its structure is the one to which the parallel start relaxed.", "Band gap (BEEF-vdW): 2.59 eV, direct, at Γ."]}, "run_times": {"this_calculation": ["VASP, BEEF-vdW single point, 6 runs (14 atoms, spin-polarised): from 34 s (3×3×3 k-mesh, light settings) to 81 s (5×5×5 k-mesh) on 16 vCPUs, summing to 5.2 min.", "VASP, BEEF-vdW single point, 3 runs (28 atoms, 32 k-points, spin-polarised, light settings): 97 s to 13 min each on 32 vCPUs (AMD EPYC), summing to 17 min.", "The learned potential PET-OMat, finite-difference Hessian to precondition DFT's relaxation (14 atoms): 11 s on 4 vCPUs (AMD EPYC).", "VASP, BEEF-vdW relaxation (14 atoms, 3×3×3 k-mesh, spin-polarised, 3 steps): 1.8 min on 16 vCPUs (AMD EPYC).", "VASP, BEEF-vdW single point with band energies (14 atoms, 5×5×5 k-mesh, bands at 41 k-points, spin-polarised): 1.9 min on 16 vCPUs (Intel Xeon).", "Together these used 11 vCPU-hours."]}}